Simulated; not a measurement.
{"formula": "Na2LiAu3", "space_group": "P6_3/mmc", "property": "Bader charges", "method": {"name": "r²SCAN, with Bader's analysis of the density", "program": "our DFT code", "known_error": "In our tests on over 100 crystals, our DFT code's and VASP's mean charges of an element differed by 0.01 e in the median, and by about 0.3 e at most, in perchlorates, where our DFT code's match a calculation with all the electrons."}, "notes": ["A Bader charge is not an oxidation state: in a salt it's usually smaller, and in an alloy it also counts how the atoms share the space.", "Our own script averages the atoms' charges, and gives any maximum of the density on a bond between two like atoms of a non-metal or metalloid to those atoms.", "Electrons between the atoms, as in an electride, count as an atom's unless the density has a maximum there.", "The values leave out spin–orbit coupling."], "values": {"mean_charges_e": {"Na": 0.8, "Li": 0.86, "Au": -0.82}, "mean_basin_volumes_Å3": {"Na": 9.5, "Li": 3.6, "Au": 30.9}}, "structure": {"cell": {"a": 5.567, "c": 8.586}, "sites": [["Na", "4f", "1/3", "2/3", 0.0691], ["Li", "2a", 0, 0, 0], ["Au", "6h", 0.832, 0.664, 0.25]], "relaxed_in": "r²SCAN", "starting_structure": "a calculated one from the Materials Project"}, "ground_state": {"method": "r²SCAN", "program": "our DFT code", "energy_above_hull_meV_per_atom": 0, "magnetic_order": "none"}, "run_times": {"this_property": ["Our DFT code, r²SCAN single point with Bader charges (12 atoms, 486 k-points): 24 s on 4 vCPUs (AMD EPYC)."]}}